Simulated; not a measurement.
{"formula": "SnO", "space_group": "P4/nmm", "property": "a dopant's or impurity's charge states, levels and formation energy", "of": {"defect": "interstitial Mn"}, "series": ["Guests between the atoms in SnO (P4/nmm)", "Mn between the atoms in different crystals"], "results": {"r²SCAN+rVV10": {"method": {"name": "r²SCAN+rVV10 supercell at one k-point, searched from several starting structures in PBEsol, with more supplied afterwards, corrected for its size, and set against HSE06's band edges, with the energies of the states that are stable or nearly so from a larger supercell of 100 atoms at four k-points", "program": "VASP 6.6.1 for the supercells and the alignment of the band edges, and our DFT code for the host's permittivities, gap in HSE06 and competing phases, with our own scripts for the search, the relaxations and the size correction", "known_error": "As it's run here, against 10 measured levels of interstitials (all in Si or Ge), this method was 0.08 eV off on average, or 7% of the gap (18% at worst), where guessing mid-gap is 27% off. Any that it didn't find in the gap (2) count as at its edge. That passed our mark. For impurities of all sorts it missed our pass mark in Ge, since it lacked over a fifth of the levels and it often mistook the change from one guest to another: 29 levels were 24% of the gap off on average, and mostly too high. The tests of the method as it's run here weren't blind: the calculation, and our rules for which values count, were refined after results on those cases had been seen, though nothing was fitted to them. Formation energies were checked only for 8 interstitial 3d metals in Si, and were 0.43 eV (16%) from measured ones on average, and mostly too low.", "formation_energies": "They are VASP's, all lowered by 0.07 eV, which is our DFT code's difference from it on single points at a charge of +1, each with its own elements. That is because VASP's PAW files here are lighter."}, "values": {"host_band_gap_in_HSE06_eV": 0.27, "stable_charges": [2, 1, 0], "further_charges_may_be_stable": true, "transition_levels": [{"charges": "+2/+1", "above_valence_band_eV": 0.1, "below_conduction_band_eV": 0.17}, {"charges": "+1/0", "above_valence_band_eV": null, "below_conduction_band_eV": null}], "formation_energy_with_fermi_level_at_valence_band_top_eV": {"+2": 2.67, "+1": 2.77, "0": null}, "formation_energy_with_fermi_level_in_mid_gap_eV": 2.91, "growth_for_these_energies": {"favours_the_defect": "most", "chemical_potentials_from_elements_at_0_K_eV": {"Mn": -1.19}, "in_equilibrium_with": ["the phases into which the crystal would decompose, in its place", "elemental Sn", "solid SnO₂ from the Materials Project", "solid Mn₃O₄"]}, "unpaired_electrons": {"+2": 3, "+1": null}}, "bader_charges": {"method": "Bader's partition of r²SCAN+rVV10's density in our DFT code, on VASP's structures and spins, in units of e. They are usually much smaller than formal charges.", "by_the_cell's_charge": {"+2": {"guest": 1.45, "nearest_neighbours": [{"element": "O", "count": 4, "mean_charge": -1.27, "in_the_perfect_crystal": -1.33}]}, "+1": {"guest": 1.41, "nearest_neighbours": [{"element": "O", "count": 4, "mean_charge": -1.28, "in_the_perfect_crystal": -1.33}]}}}, "second_code": {"method": "Our DFT code repeated the stable states in r²SCAN+rVV10 as single points on VASP's structures and spins, with its own PAW files and its own energies of the elements. It then searched each for a lower electronic state, with the spin free and the atoms held. The structures, the band edges, any change in a larger supercell and any hydrogen-like estimate are taken from the first calculation, so those aren't checked.", "levels_above_valence_band": {"(+2/+1)": {"VASP_eV": 0.1, "dft_eV": 0.14, "difference_as_percent_of_the_gap": 14.3}}, "formation_energy_from_the_elements_in_mid_gap": {"VASP_eV": 1.79, "dft_eV": 1.72, "difference_as_percent": -4.2}, "search_by_charge": {"+2": "It found no state more than 0.05 eV lower.", "+1": "It found no state more than 0.05 eV lower."}}}, "HSE06": {"method": {"name": "HSE06 supercell at one k-point, with the atoms relaxed from where r²SCAN+rVV10 left them after a search in PBEsol, and also from where the other hybrid did, and from the structures that were supplied afterwards, and corrected for its size, with r²SCAN+rVV10's changes of energy in a larger supercell of 100 atoms at four k-points", "program": "Our DFT code, after the semilocal runs in VASP 6.6.1, with our own scripts for the search, the relaxations and the size correction", "known_error": "As it's run here, against 9 measured levels of interstitials (all in Si or Ge), this method was 0.13 eV off on average, or 12% of the gap (28% at worst), where guessing mid-gap is 26% off. Any that it didn't find in the gap (2) count as at its edge. That missed our pass mark, since it lacked over a fifth of the levels. It gave no value for 1 more. For impurities of all sorts it missed our pass mark in Ge, since it lacked over a fifth of the levels and it often mistook the change from one guest to another: 30 levels were 24% of the gap off on average, and mostly too high. The tests of the method as it's run here weren't blind: the calculation, and our rules for which values count, were refined after results on those cases had been seen, though nothing was fitted to them."}, "values": {"host_band_gap_eV": 0.33, "stable_charges": null, "transition_levels": [{"charges": "+2/0", "above_valence_band_eV": null, "below_conduction_band_eV": null}]}}, "DD-RSH-CAM": {"method": {"name": "DD-RSH-CAM supercell at one k-point, with the atoms relaxed from where r²SCAN+rVV10 left them after a search in PBEsol, and from the structures that were supplied afterwards, and corrected for its size, with r²SCAN+rVV10's changes of energy in a larger supercell of 100 atoms at four k-points", "program": "Our DFT code, after the semilocal runs in VASP 6.6.1, with our own scripts for the search, the relaxations and the size correction", "known_error": "As it's run here, against 9 measured levels of interstitials (all in Si or Ge), this method was 0.23 eV off on average, or 20% of the gap (54% at worst), and mostly too high, where guessing mid-gap is 26% off. Any that it didn't find in the gap (2) count as at its edge. That missed our pass mark, since it lacked over a fifth of the levels. It gave no value for 1 more. For impurities of all sorts it missed our pass mark in Ge, since it lacked over a fifth of the levels and it often mistook the change from one guest to another: 30 levels were 23% of the gap off on average, and mostly too high. The tests of the method as it's run here weren't blind: the calculation, and our rules for which values count, were refined after results on those cases had been seen, though nothing was fitted to them."}, "values": {"host_band_gap_eV": 0.56, "stable_charges": null, "transition_levels": [{"charges": "+2/0", "above_valence_band_eV": null, "below_conduction_band_eV": null}]}}}, "agreement": "This defect has settled charges or levels only in r²SCAN+rVV10, so no other functional confirms them. At a charge of +2 the two hybrids ended in different structures. Each tried the other's only where its notes say so, and no value of r²SCAN+rVV10's comes from either. At a charge of +2 their spins differ, with a net moment of 3 μB in r²SCAN+rVV10, 3 μB in HSE06 and 5 μB in DD-RSH-CAM.", "formation_energy_from_the_elements_in_mid_gap": {"about": "The guest comes from its element at 0 K, and any atom that it replaces returns to its own, so no compound limits their chemical potentials. The Fermi level is in the middle of HSE06's gap, and each method has its own lowest charge there. The elements have r²SCAN's structures and magnetic orders in each method, but for weak moments and moves worth under 0.05 eV, and any change that r²SCAN found in a larger supercell is added in each, unless the notes on HSE06 say otherwise. Unless it's noted otherwise, the r²SCAN and rev-vdW-DF2 values are VASP's, shifted by our DFT code's difference from it on single points in r²SCAN. The HSE06 value comes from the same code and supercells as its levels, with no dispersion forces. The rev-vdW-DF2 value comes from single points in VASP on r²SCAN's structures and spins, at each charge within 0.5 eV of the lowest in r²SCAN. HSE06's and rev-vdW-DF2's formation energies haven't been checked against measurements.", "r²SCAN+rVV10": {"program": "VASP, shifted towards our DFT code", "charge": 1, "energy_eV": 1.72}, "HSE06": {"no_value": "It isn't settled in this method."}, "rev-vdW-DF2": {"program": "VASP, shifted towards our DFT code", "charge": 1, "energy_eV": 2.07}, "agreement": {"on_the_sign": "they agree", "spread_eV": 0.35, "spread_as_percent_of_the_mean_size": 18}}, "explaining_quantities": {"about": "These are for the first supercell, and the charges that came out stable, except those whose energy is only an estimate. Each functional relaxes from the last one's structure, and stops once it's predicted to gain under 8 meV more (16 in r²SCAN, after its first step), so distances may be a few hundredths of an Å off its own minimum, or still the last one's. One k-point can split bonds that should be equal, by as much as 6% for a soft centre in a narrow gap, and so a splitting of that size doesn't show a real distortion. A guest's move off its site may be false too. Orbitals are Kohn–Sham ones at the supercell's one k-point, which misses the band edges, and count from that functional's own valence-band top with no correction for the cell's charge, so they aren't transition levels. The nearest atoms needn't all be bonded.", "host_band_edges_on_r²SCAN+rVV10's_structure_with_the_mean_potentials_aligned": {"r²SCAN+rVV10": {"valence_band_top_eV": 0.0, "conduction_band_bottom_eV": 0.03}, "HSE06": {"valence_band_top_eV": -0.16, "conduction_band_bottom_eV": 0.11}}, "host_static_permittivity_in_r²SCAN_principal_values": [12.6, 22.2, 22.2], "r²SCAN+rVV10": {"moments_and_shares": "within VASP's atomic spheres", "by_charge": {"+2": {"no_atom_moved_in_this_functional": true, "nearest_atoms_Å": {"O": [1.88, 1.88, 1.88, 1.88]}, "largest_move_of_a_host_atom_Å": 1.21, "the_cell's_moment_μB": 3, "moment_on_the_guest_μB": 3.04, "highest_filled_orbital": {"eV": -0.31, "percent_on_the_guest": 3}, "lowest_empty_orbital": {"eV": 0.5, "percent_on_the_guest": 12}}, "+1": {"is_settled": false, "nearest_atoms_Å": {"O": [1.88, 1.89, 1.89, 1.9]}, "largest_move_of_a_host_atom_Å": 1.2, "the_cell's_moment_μB": 2, "moment_on_the_guest_μB": 3.0, "highest_filled_orbital": {"eV": 0.07, "percent_on_the_guest": 7}, "lowest_empty_orbital": {"eV": 0.55, "percent_on_the_guest": 13}}}}, "HSE06": {"moments_and_shares": "Hirshfeld's and Voronoi's, in our DFT code", "by_charge": {"+2": {"is_settled": false, "nearest_atoms_Å": {"O": [1.87, 1.88, 1.88, 1.88]}, "largest_move_of_a_host_atom_Å": 1.24, "the_cell's_moment_μB": 3, "moment_on_the_guest_μB": 3.14, "highest_filled_orbital": {"eV": -0.32, "percent_on_the_guest": 2}, "lowest_empty_orbital": {"eV": 0.92, "percent_on_the_guest": 3}}, "0": {"is_settled": false, "nearest_atoms_Å": {"O": [2.04, 2.04, 2.05, 2.06]}, "largest_move_of_a_host_atom_Å": 1.18, "the_cell's_moment_μB": 3, "moment_on_the_guest_μB": 4.13, "highest_filled_orbital": {"eV": 0.06, "percent_on_the_guest": 2}, "lowest_empty_orbital": {"eV": 1.0, "percent_on_the_guest": 2}}}}, "DD-RSH-CAM": {"moments_and_shares": "Hirshfeld's and Voronoi's, in our DFT code", "by_charge": {"+2": {"is_settled": false, "nearest_atoms_Å": {"O": [2.16, 2.21], "Sn": [2.64, 2.65, 2.65, 2.66]}, "largest_move_of_a_host_atom_Å": 0.43, "the_cell's_moment_μB": 5, "moment_on_the_guest_μB": 4.54, "highest_filled_orbital": {"eV": -0.35, "percent_on_the_guest": 2}, "lowest_empty_orbital": {"eV": 1.46, "percent_on_the_guest": 6}}, "0": {"is_settled": false, "nearest_atoms_Å": {"O": [2.05, 2.06, 2.06, 2.07]}, "largest_move_of_a_host_atom_Å": 1.22, "the_cell's_moment_μB": 3, "moment_on_the_guest_μB": 4.35, "highest_filled_orbital": {"eV": 0.12, "percent_on_the_guest": 1}, "lowest_empty_orbital": {"eV": 1.26, "percent_on_the_guest": 1}}}}}, "structure": {"host": {"relaxed_in": "r²SCAN+rVV10", "relaxed_by": "our DFT code", "origin_choice": 2, "cell": {"a": 3.795, "c": 4.767}, "sites": [["Sn", "2c", 0.25, 0.25, 0.2403], ["O", "2a", 0.75, 0.25, 0]], "starting_structure": "a measured one from the Crystallography Open Database"}, "defect_in_r²SCAN+rVV10": {"supercell_vectors_Å": [[7.589, -3.795, 4.767], [3.795, 7.589, -4.767], [-3.795, 7.589, 4.767]], "the_16_nearest_atoms_from_the_guest_by_charge_Å": {"+2": [["O", -1.87, 0.01, 0.14], ["O", 0.0, 1.88, 0.1], ["O", 0.0, -1.88, 0.14], ["O", 1.88, -0.01, 0.09], ["Sn", 0.0, 0.01, -2.53], ["Sn", 2.01, 2.0, 1.14], ["Sn", -2.01, -2.0, 1.16], ["Sn", 2.04, -2.0, 1.15], ["Sn", -2.01, 2.02, 1.15], ["Sn", -0.01, -0.01, 3.42], ["Sn", 0.02, -3.7, -1.25], ["Sn", -3.72, 0.01, -1.24], ["Sn", 0.04, 3.73, -1.25], ["Sn", 3.74, 0.03, -1.27], ["O", -3.75, -1.89, -0.14], ["O", -1.89, -3.77, -0.14]], "+1, not settled": [["O", 0.03, -1.88, 0.17], ["O", -0.02, 1.88, 0.16], ["O", -1.88, -0.01, 0.18], ["O", 1.89, 0.02, 0.16], ["Sn", 0.02, 0.04, -2.51], ["Sn", -2.01, -2.04, 1.14], ["Sn", 2.01, 2.03, 1.17], ["Sn", 2.03, -1.99, 1.19], ["Sn", -2.01, 2.02, 1.18], ["Sn", -0.04, -0.04, 3.43], ["Sn", 0.05, -3.66, -1.29], ["Sn", -3.7, 0.0, -1.22], ["Sn", 0.01, 3.72, -1.23], ["Sn", 3.72, 0.05, -1.23], ["O", -1.88, -3.72, -0.25], ["O", 1.93, -3.73, -0.11]]}}}, "notes": {"on all the methods": ["Charges from +3 to −1 were calculated, in a supercell of 48 atoms whose images lie 9.7 Å apart. There, at one mean-value k-point, away from Γ, VASP relaxed 61 defect structures with PBEsol, and then, with r²SCAN+rVV10, the best at each charge that the defect held. A relaxation stops, often at its first step in the second functional, once it is predicted to gain under 4 meV more in the first or 8 meV in the second (16 after its first step), and that gain is counted. One that runs out of steps may have up to 50 meV left. The size correction (after Kumagai and Oba) uses a static permittivity of 13 to 22 by axis. That permittivity may not be converged. Of the structures in PBEsol, 24 began from random places, at charges of +1 and 0, and one of these came to no usable end. Where PBEsol left other forms near the best there, the lowest few were relaxed in r²SCAN+rVV10 too. Last, nine in PBEsol began from the best structure of a nearby charge. That stage found no clearly lower state that is counted. After all that, one more structure was supplied, since other runs of ours suggested a lower state or a further stable charge. At +2 there was one that we had reached by relaxations, at this charge or others, from a structure that our searches by DFT had found for another guest in this crystal. That one was relaxed in r²SCAN+rVV10 in the first supercell and, if it was sound there, in the larger one, which decides. That lowered r²SCAN+rVV10's own state by 0.62 eV at +2. Each form that we had reached so was also tried in PBEsol at any nearby charge where it seemed promising, and only the best were supplied.", "But for what was supplied, only its likeliest places and some random ones were calculated, so a lower one may have been missed.", "A guest that takes a host atom's site, and leaves that atom between the others, can count as this defect too, but the search often misses such forms. The values aren't compared with those of the two as separate defects, which may cost less.", "Only the nearest neighbours are listed, so longer bonds may be left out.", "Every value leaves out spin–orbit coupling.", "The host was relaxed with its symmetry kept. On a coarser k-mesh that both codes took, VASP's gap with the supercell's PAW files differs from our DFT code's in HSE06 by +0.017 eV (+6.2%), and in DD-RSH-CAM by +0.030 eV (+8.4%).", "DD-RSH-CAM's share of exact exchange comes from the electronic permittivity in r²SCAN, and wasn't made self-consistent. Fitted to the screening in the random-phase approximation on r²SCAN's bands, its inverse range is 1.30 Å⁻¹.", "The search can still miss a lower structure. In 91 settled defects of a random sample, twelve further random starting structures at each charge that they held lowered the least energy at some Fermi level by over 0.1 eV in 11, in r²SCAN's first supercell. The median of those falls was 0.4 eV (17% of the gap), and the largest 1.9 eV. Counting unstable charges too, 27 of 424 states fell by over 0.1 eV. This record's values include no such further random structures.", "To scale any error here, 0.1 eV is 37% of this crystal's gap in HSE06. The tests and other runs of ours that the methods' notes cite mostly used earlier builds of the programs."], "on r²SCAN+rVV10": ["Aligned by the mean electrostatic potential, HSE06's valence-band top lies 0.16 eV below r²SCAN+rVV10's, and its conduction-band bottom 0.08 eV above r²SCAN+rVV10's, whose gap is 0.03 eV with the supercell's settings. Since its bands meet or nearly do, r²SCAN+rVV10's edges needn't be the same states as HSE06's, so whatever rests on them is rough. Unless it is said below, a deep level stays put while those edges move, so its depth changes by that edge's shift.", "With r²SCAN+rVV10, VASP also relaxed the states that are stable or nearly so in a larger supercell, of 100 atoms whose images lie 12.3 Å apart, and corrected them likewise. That changed their energies by −0.03 eV at +2, −0.15 eV at +1 and −0.25 eV at 0. In that cell they and the perfect crystal were last relaxed with four k-points in place of one, which by itself changed their energies by up to 0.14 eV. The results include those changes, while the structures are the first cell's. Any other charge takes the change of the nearest one that was repeated. Counting from the valence-band top, the first cell alone gave (+2/+1) at 0.22 eV; (+1/0) not settled. A still larger cell might move (+2/+1) by up to as much again, either way.", "The level (+1/0) isn't given: a further electron may well be held like the one before it, but this method can't show how deeply. It isn't known whether the defect can turn negative.", "At a charge of +2, with three unpaired electrons and 90% of the atoms' spin on one Mn, it has 4 O at 1.88 Å, and one Sn atom has moved 1.2 Å away from it. At a charge of +1, with two unpaired electrons and 80% of the atoms' spin on one Mn, it has 4 O at 1.89 Å, and one Sn atom has moved 1.2 Å away from it.", "These energies put the crystal 40 meV per atom above its competing phases of other formulas, so it is taken as level with them, which narrows the chemical potentials' range or fixes them. From its element at 0 K, whatever else that would form, it costs 1.19 eV less.", "Where Mn has a partly filled d or f shell, its levels are less sure, since r²SCAN misplaces such a shell. The spin isn't settled, since in the first supercell, with four unpaired electrons the charge of +1 lies only about 0.12 eV higher than with two. At a charge of +3 a state with four unpaired electrons lay lowest in PBEsol, but had some of its charge in a band. So the one that was kept, with two unpaired electrons, may be an excited state, and that charge more stable than it seems. That near the valence-band top, and at so high a charge, (+2/+1) may not lie in the gap at all, given the error of the correction for the cell's size.", "These further numbers aren't settled. By r²SCAN+rVV10's own states, at +3, +2, +1, 0 and −1, (+1/0) lies 0.06 eV inside the conduction band.", "These numbers aren't settled, and are only for information. With the Fermi level at the valence-band top, the formation energy came out at 3.04 eV or less at a charge of 0. A bound isn't a run's energy, but that of the next charge with a weakly bound carrier added.", "With the Fermi level at the valence-band top, the formation energy is 4.04 eV at a charge of −1. By these runs that charge is never stable, and in a larger cell the defect may not keep it.", "No formation energy is given at a charge of +3, where the spin that lay lowest in PBEsol had some of its charge in a band, so that the one that was kept may be an excited state.", "O₂ is taken as no richer than at 1000 K and 1 bar, and all else is at 0 K.", "The level (+2/+1) lies inside r²SCAN's own valence band, and would leave the gap if it moved with that edge to HSE06's.", "The chemical potentials rest on energies at 0 K in r²SCAN+rVV10, by our DFT code, of the elements, the host and any competing phases, each relaxed within its symmetry and searched for lower magnetic states in small cells. Those phases were picked from lists of known and predicted crystals by earlier calculations and learned potentials' estimates, so one may have been missed. Unmeasured cells that seem to be only the host with a little of the guest weren't counted."], "on HSE06": ["Our DFT code then relaxed the perfect cell and eleven of the defect's structures in HSE06, on the same lattice but without dispersion forces. The perfect cell's atoms moved by up to 0.01 Å, which gained 0.05 eV, and the defect's structures were given the same moves beforehand. The valence-band top and the gap of 0.33 eV are HSE06's by our DFT code for the crystal's own cell, whose atoms were relaxed likewise, but on a k-mesh and with its symmetry kept. That widened the gap by 0.06 eV.", "A carrier that is widely spread in r²SCAN isn't shown to be localised in the hybrid. Such an electron's level is less sure, and for interstitial 3d metals in Si has come out too shallow. The levels beside a charge of 0 aren't settled.", "At each structure's end our DFT code searched for a lower electronic state, with the net spin free. The atoms were held in that search, so it can miss a state that is lower only once they have moved. At a charge of +3 it found a state 0.33 eV lower, with a net moment of 4.0 μB, which isn't counted, since a carrier is in a band or a wide orbital there, which gains too much by exchange with itself in so small a cell.", "At a charge of 0 the defect was also relaxed from the structure and spin that it has in DD-RSH-CAM, which gave the state that counts, whose gain on relaxing is from there. Last, this hybrid relaxed the defect straight from each supplied structure. At +2 that gave the state that counts, whose gain on relaxing is from there.", "With r²SCAN+rVV10, VASP also relaxed the states that are stable or nearly so in a larger supercell, of 100 atoms whose images lie 12.3 Å apart, and corrected them likewise. That changed their energies by −0.03 eV at +2, −0.15 eV at +1 and −0.25 eV at 0. In that cell they and the perfect crystal were last relaxed with four k-points in place of one, which by itself changed their energies by up to 0.14 eV. HSE06 wasn't run in that cell, and its energies at those charges are given the same changes. A still larger cell might move a level by up to as much again, either way. Any other charge takes the change of the nearest one that was repeated.", "As the Fermi level rises through the gap, the defect's charge seems to go from +2 to 0. (+2/0) isn't settled, and came out 0.18 eV above the valence-band top and 0.16 eV below the conduction-band bottom. It takes more than one electron at once, but there the charge +1 lies 0.00 eV higher, so near that a negative U isn't shown. No negative state was found to be stable in the gap (though the crossing (0/−1) lies only 0.44 eV inside the conduction band).", "Counting from the valence-band top, the study from r²SCAN+rVV10's energies, in HSE06's gap of 0.27 eV on r²SCAN's structure, has (+2/+1) at 0.10 eV; (+1/0) not settled.", "At a charge of +2, with three unpaired electrons and 84% of the atoms' spin on one Mn, it has 4 O at 1.88 Å, and one Sn atom has moved 1.2 Å away from it. At a charge of 0, with three unpaired electrons and 72% of the atoms' spin on one Mn, it has 4 O at 2.05 Å, and one Sn atom has moved 1.2 Å away from it.", "The defect's own relaxation in HSE06 gained 0.02 eV at +3, 0.02 eV at +2, 0.02 eV at +1, 0.03 eV at 0 and 0.04 eV at −1.", "The following capture's numbers are only for information, and aren't settled, since one of its two states isn't counted as stable. At a charge of 0 the defect can capture a hole from the valence-band top, which frees 0.17 eV. Its luminescence isn't settled, since with the atoms held the charge of +1 didn't stay on the defect, so these numbers are only for information. The atoms then move, by 2.5 amu^½ Å in mass-weighted distance, and give 0.59 eV to phonons, which is more than that, so it gives off no light. Of that relaxation, 0.06 eV is the correction for the cell's size, mostly for the ions' polarisation beyond it. The motion and its forces are only those within the cell. By the forces that set off that motion, the phonons' mean energy is 6 meV, and so the Huang–Rhys factor is 100. The two states' parabolas cross 0.07 eV up, which is the classical barrier to capture without light. Any error in HSE06's gap passes into these energies. This capture is at the level (+1/0), 0.17 eV above the valence-band top and 0.16 eV below the conduction-band bottom. That isn't among the levels above, since the state at a charge of +1 misses being stable by 0.00 eV where it comes nearest. In that state, with two unpaired electrons and 69% of the atoms' spin on one Mn, it has 4 O at 1.88 Å, and one Sn atom has moved 1.2 Å away from it.", "Where Mn has a partly filled d or f shell, its levels are less sure, since its starting structures and spins come mostly from semilocal functionals, and a hybrid too can misplace such a shell. That near the valence-band top, and at so high a charge, (+2/0) may not lie in the gap at all, given the error of the correction for the cell's size."], "on DD-RSH-CAM": ["Our DFT code then relaxed the perfect cell and ten of the defect's structures in DD-RSH-CAM, on the same lattice but without dispersion forces. The perfect cell's atoms moved by up to 0.03 Å, which gained 0.26 eV, and the defect's structures were given the same moves beforehand. The valence-band top and the gap of 0.56 eV are DD-RSH-CAM's by our DFT code for the crystal's own cell, whose atoms were relaxed likewise, but on a k-mesh and with its symmetry kept. That widened the gap by 0.20 eV. DD-RSH-CAM's share of exact exchange falls from 100% at short range to 13% at long range, which is the inverse of the crystal's electronic permittivity, and is half way between at 0.4 Å.", "At each structure's end our DFT code searched for a lower electronic state, with the net spin free. The atoms were held in that search, so it can miss a state that is lower only once they have moved. At a charge of 0 the state that counts is that search's, with three unpaired electrons, and lies 0.14 eV below the state with five unpaired electrons from which the search began, which is part of its gain on relaxing.", "Last, this hybrid relaxed the defect straight from each supplied structure. At +2 that gave no clearly lower state that is counted.", "With r²SCAN+rVV10, VASP also relaxed the states that are stable or nearly so in a larger supercell, of 100 atoms whose images lie 12.3 Å apart, and corrected them likewise. That changed their energies by −0.03 eV at +2, −0.15 eV at +1 and −0.25 eV at 0. In that cell they and the perfect crystal were last relaxed with four k-points in place of one, which by itself changed their energies by up to 0.14 eV. DD-RSH-CAM wasn't run in that cell, and its energies at those charges are given the same changes. A still larger cell might move a level by up to as much again, either way. Any other charge takes the change of the nearest one that was repeated. But the hybrid's state takes −0.15 eV at +2 instead, which is r²SCAN+rVV10's change for another of its structures or spins.", "As the Fermi level rises through the gap, the defect's charge seems to go from +2 to 0. (+2/0) isn't settled: at a charge of +1, a further electron may well be held like the one before it, but this method can't show by how much. Whatever that state's energy, the charges +2 and 0 cross 0.19 eV above the valence-band top and 0.37 eV below the conduction-band bottom. The charge of 0 may not be stable at all, since the state at a charge of +1 may lie lower. No negative state was found to be stable in the gap (though the crossing (0/−1) lies only 0.34 eV inside the conduction band).", "Counting from the valence-band top, the study from r²SCAN+rVV10's energies, in HSE06's gap of 0.3 eV, has (+2/+1) at 0.10 eV; (+1/0) not settled. That puts (+2/+1) 0.17 eV below HSE06's conduction-band bottom.", "At a charge of +2, with five unpaired electrons and 91% of the atoms' spin on one Mn, it has 2 O at 2.16 to 2.21 Å and 1 Sn at 2.64 Å. At a charge of 0, with three unpaired electrons and 72% of the atoms' spin on one Mn, it has 4 O at 2.06 Å, and one Sn atom has moved 1.2 Å away from it.", "In DD-RSH-CAM some of the charge is in a band at a charge of +3, so that state is left out.", "The defect's own relaxation in DD-RSH-CAM gained 0.12 eV at +2, 0.10 eV at +1, 1.49 eV at 0 and 0.12 eV at −1.", "Where Mn has a partly filled d or f shell, its levels are less sure, since its starting structures and spins come mostly from semilocal functionals, and a hybrid too can misplace such a shell.", "These further numbers aren't settled. A state at a charge of +3 isn't counted, since some of the charge is in a band. If it is counted, then by DD-RSH-CAM's own states, at +3, +2, +1, 0 and −1, (+3/+2) lies 0.02 eV above the valence-band top, and (+2/+1) lies 0.20 eV inside the conduction band. The energy of so spread a hole depends on the cell. At its one k-point, the perfect crystal's highest filled level lies 0.26 eV below the valence-band top, and the hole gains up to 0.26 eV by exchange with itself.", "In our tests on oxides of Zn, Cd or main-group metals, DD-RSH-CAM's gap was usually wider than the measured one, in nine of them by 0.7 eV on average. So this gap may be too wide, and levels may lie nearer one edge or both than is given."]}, "run_times": ["HSE06 single point, with a search for lower states, in our DFT code (48 atoms): 15 s on one H200.", "HSE06 relaxation, with a search for lower states, in our DFT code, 2 runs (48 to 49 atoms): 11 to 19 s each on one H100.", "HSE06 band edges of the host in our DFT code (4 atoms): 5 s on 16 vCPUs (AMD EPYC).", "HSE06 relaxation of the host's own cell in our DFT code (4 atoms): 30 s on 8 vCPUs (Intel Xeon).", "HSE06 band edges of the host in our DFT code (4 atoms): 15 s on 8 vCPUs (AMD EPYC).", "HSE06 relaxation, with a search for lower states, in our DFT code, 10 runs (49 atoms): 426 to 1,891 s each on 8 vCPUs (AMD EPYC, Intel Xeon).", "DD-RSH-CAM single point, with a search for lower states, in our DFT code (48 atoms): 27 s on one H200.", "DD-RSH-CAM relaxation, with a search for lower states, in our DFT code (48 atoms): 12 s on one H200.", "DD-RSH-CAM band edges of the host in our DFT code (4 atoms): 12 s on 16 vCPUs (AMD EPYC).", "DD-RSH-CAM relaxation of the host's own cell in our DFT code (4 atoms): 20 s on 8 vCPUs (AMD EPYC).", "DD-RSH-CAM band edges of the host in our DFT code (4 atoms): 45 s on 8 vCPUs (Intel Xeon).", "DD-RSH-CAM relaxation, with a search for lower states, in our DFT code, 10 runs (48 to 49 atoms): 526 to 3,593 s each on 8 vCPUs (AMD EPYC, Intel Xeon).", "HSE06 single point, with a search for lower states, in our DFT code (49 atoms): 409 s on 8 vCPUs (AMD EPYC).", "DD-RSH-CAM relaxation, with a search for lower states, in our DFT code (49 atoms): 41 s on one H100.", "HSE06 single point of a reference in our DFT code (29 atoms): 1,838 s on 8 vCPUs (AMD EPYC).", "r²SCAN+rVV10 single point, with a search for lower states, in our DFT code, 3 runs (48 to 49 atoms): 29 to 47 s each on 8 vCPUs (AMD EPYC).", "r²SCAN+rVV10 single point of a reference in our DFT code (29 atoms): 401 s on 8 vCPUs (Intel Xeon)."]}